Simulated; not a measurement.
{"formula": "C5H8AgBrN2", "space_group": "C2/m", "property": "phonon spectrum", "method": {"name": "harmonic phonons by finite displacements in r²SCAN+rVV10", "program": "Our DFT code for the forces and phonopy 4.13 for the interpolation, with our own scripts for the force constants and sums", "known_error": "In our tests of r²SCAN, 11 of 136 crystals with a measured structure had an imaginary mode, and in 7 crystals whose lowest mode was at 20i to 73i cm⁻¹, VASP's lay within 9 cm⁻¹ of it."}, "notes": ["The force constants are from frozen waves at 6 distinct wavevectors, on a superlattice that is at least 12 Å across.", "The LO–TO splitting is from Born charges and ε∞ found by perturbation theory in our DFT code with r²SCAN.", "The zone's boundary is listed only where a wave doubles the cell.", "The dispersion's lines are in the reciprocal axes of the conventional cell, and run from Γ up to the wave that doubles the primitive cell. A point with * is interpolated, which is least sure for the lowest branches, and can make a real mode imaginary. At ζ = 0 the longitudinal modes have their shift for that direction. Only the lowest and the highest modes are listed, and … stands for the rest.", "A negative frequency is an imaginary one.", "Wavevectors q are in the reciprocal axes of the conventional cell.", "The remaining notes are on the crystal's structure and ground state.", "r²SCAN+rVV10 puts Cu's and Ag's filled d levels too high, so such a compound's gap is typically 0.6 to 1.1 eV too narrow, and can close."], "caution": "Some of these results are doubtful; see the notes after them.", "structure": {"cell": {"a": 15.533, "b": 6.142, "c": 8.185, "beta": 109.84}, "sites": [["Ag", "2a", 0, 0, 0], ["Ag", "2b", 0, 0.5, 0], ["C", "4i", 0.1022, 0, 0.6791], ["C", "4i", 0.1329, 0, -0.0033], ["C", "4i", 0.2117, 0, 0.3149], ["C", "4i", 0.2566, 0, 0.9122], ["C", "4i", 0.2871, 0, 0.0885], ["N", "4i", 0.1625, 0, 0.8593], ["N", "4i", 0.2105, 0, 0.1368], ["H", "4i", 0.1438, 0, 0.5957], ["H", "4i", 0.2825, 0, 0.4024], ["H", "4i", 0.2936, 0, 0.8219], ["H", "4i", 0.3557, 0, 0.1817], ["H", "8j", 0.0591, 0.1452, 0.6529], ["H", "8j", 0.1765, 0.1448, 0.3377], ["Br", "4i", 0.4436, 0, 0.6776]], "relaxed_in": "r²SCAN+rVV10", "starting_structure": "a measured one from the Crystallography Open Database"}, "values": {"has_imaginary_modes": true, "most_imaginary_frequency_cm-1": -95, "most_imaginary_at": "q = (1, 0, 1/2)", "highest_frequency_cm-1": 3234, "optical_frequencies_at_gamma_cm-1": [-87, -87, 32, 32, 37, 47, 55, 60, 68, 70, 77, 80, 80, 97, 110, 121, 128, 133, 162, 168, 178, 181, 216, 237, 241, 248, 266, 312, 337, 339, 345, 462, 473, 624, 624, 631, 643, 657, 664, 756, 756, 770, 774, 864, 866, 1027, 1028, 1040, 1041, 1094, 1094, 1106, 1108, 1144, 1146, 1153, 1159, 1161, 1163, 1248, 1251, 1345, 1348, 1375, 1377, 1401, 1402, 1420, 1425, 1451, 1457, 1458, 1460, 1471, 1485, 1489, 1491, 1508, 1511, 1512, 1517, 1580, 1580, 3004, 3006, 3021, 3024, 3078, 3079, 3096, 3098, 3118, 3118, 3140, 3141, 3215, 3216, 3232, 3233], "frequencies_at_zone_boundary_cm-1": {"q = (1, 0, 1/2)": [-95, -80, 19, 24, 32, 41, 46, 49, 50, 54, 64, 67, 67, 74, 79, 80, 90, 100, 122, 130, 155, 155, 174, 176, 177, 219, 236, 239, 241, 275, 310, 329, 337, 350, 463, 473, 621, 624, 627, 643, 656, 667, 754, 762, 770, 773, 864, 865, 1025, 1030, 1042, 1043, 1094, 1095, 1101, 1110, 1145, 1148, 1150, 1157, 1164, 1164, 1248, 1250, 1343, 1350, 1376, 1376, 1401, 1402, 1422, 1422, 1454, 1457, 1459, 1459, 1471, 1486, 1486, 1491, 1506, 1511, 1512, 1520, 1580, 1584, 3004, 3006, 3022, 3024, 3078, 3079, 3096, 3098, 3118, 3118, 3140, 3141, 3215, 3216, 3233, 3233], "q = (1, 0, 0)": [-92, -82, 23, 30, 30, 36, 44, 44, 48, 48, 60, 63, 72, 73, 75, 77, 95, 105, 119, 130, 154, 162, 170, 170, 174, 219, 233, 238, 241, 275, 314, 332, 337, 351, 463, 473, 624, 627, 628, 643, 655, 667, 755, 758, 770, 773, 864, 865, 1026, 1030, 1039, 1043, 1093, 1095, 1105, 1109, 1147, 1149, 1149, 1159, 1161, 1163, 1248, 1251, 1344, 1349, 1376, 1376, 1401, 1402, 1421, 1423, 1454, 1454, 1459, 1459, 1471, 1486, 1487, 1492, 1508, 1509, 1516, 1519, 1579, 1582, 3004, 3006, 3021, 3024, 3078, 3079, 3096, 3098, 3118, 3118, 3140, 3141, 3215, 3216, 3233, 3234], "q = (1/2, 1/2, 0)": [-89, -83, 20, 30, 34, 40, 44, 48, 51, 55, 63, 67, 69, 74, 89, 90, 117, 119, 122, 122, 135, 158, 169, 176, 188, 190, 238, 240, 242, 277, 325, 327, 335, 348, 462, 473, 626, 628, 633, 634, 657, 667, 756, 756, 775, 775, 864, 865, 1027, 1028, 1039, 1042, 1093, 1094, 1106, 1107, 1146, 1146, 1150, 1161, 1161, 1162, 1249, 1249, 1346, 1347, 1376, 1376, 1402, 1402, 1422, 1422, 1452, 1455, 1461, 1463, 1478, 1478, 1489, 1492, 1507, 1510, 1513, 1515, 1580, 1580, 3005, 3005, 3021, 3024, 3079, 3079, 3097, 3098, 3118, 3118, 3140, 3141, 3215, 3215, 3232, 3233], "q = (0, 0, 1/2)": [-89, -86, 11, 32, 32, 32, 38, 43, 49, 56, 56, 63, 67, 75, 77, 86, 96, 108, 123, 127, 135, 161, 172, 181, 181, 219, 238, 242, 250, 266, 313, 334, 335, 345, 463, 474, 623, 624, 627, 643, 658, 664, 754, 760, 770, 774, 863, 866, 1026, 1028, 1042, 1042, 1094, 1095, 1104, 1108, 1145, 1146, 1154, 1157, 1161, 1167, 1247, 1251, 1345, 1348, 1375, 1377, 1401, 1402, 1420, 1425, 1454, 1458, 1459, 1460, 1471, 1485, 1487, 1488, 1506, 1512, 1516, 1516, 1581, 1582, 3004, 3006, 3022, 3024, 3078, 3079, 3096, 3098, 3118, 3119, 3140, 3141, 3215, 3216, 3232, 3233], "q = (1/2, 1/2, 1/2)": [-89, -83, 26, 36, 40, 41, 44, 51, 53, 58, 64, 66, 68, 74, 91, 92, 116, 116, 122, 125, 136, 153, 173, 176, 191, 192, 239, 241, 245, 276, 323, 325, 331, 348, 463, 473, 622, 625, 633, 634, 657, 667, 754, 760, 775, 775, 864, 865, 1026, 1029, 1042, 1042, 1093, 1095, 1104, 1107, 1145, 1147, 1150, 1158, 1163, 1165, 1248, 1250, 1346, 1347, 1376, 1376, 1401, 1401, 1421, 1422, 1453, 1455, 1461, 1463, 1478, 1478, 1487, 1490, 1505, 1511, 1513, 1516, 1580, 1581, 3005, 3005, 3020, 3024, 3079, 3079, 3097, 3098, 3118, 3118, 3140, 3141, 3215, 3216, 3232, 3233]}, "dispersion_cm-1": {"(ζ, 0, 0)": {"ζ = 0": [-87, -87, 0, 0, 0, 32, 32, 37, 47, 55, 61, 68, 70, 77, 80, 86, 97, "…", 3141, 3215, 3216, 3233, 3233], "ζ = 1/2*": [-91, -83, 15, 22, 33, 34, 39, 40, 44, 57, 60, 63, 68, 75, 76, "…", 3141, 3215, 3216, 3233, 3233], "ζ = 1": [-92, -82, 23, 30, 30, 36, 44, 44, 48, 48, 60, 63, 72, 73, 75, "…", 3141, 3215, 3215, 3233, 3234]}, "(0, ζ, 0)": {"ζ = 0": [-87, -87, 0, 0, 0, 32, 37, 37, 47, 55, 60, 68, 74, 77, 80, 83, 97, "…", 3141, 3215, 3216, 3232, 3233], "ζ = 1/2*": [-89, -83, 21, 23, 37, 40, 41, 43, 53, 63, 64, 65, 67, 75, 89, "…", 3141, 3215, 3215, 3232, 3233], "ζ = 1": [-92, -82, 23, 30, 30, 36, 44, 44, 48, 48, 60, 63, 72, 73, 75, "…", 3141, 3215, 3215, 3233, 3234]}, "(0, 0, ζ)": {"ζ = 0": [-87, -87, 0, 0, 0, 32, 32, 43, 47, 55, 60, 68, 70, 77, 80, 80, 97, "…", 3141, 3215, 3216, 3232, 3233], "ζ = 1/4*": [-88, -86, 8, 19, 31, 31, 32, 44, 49, 50, 60, 66, 69, 75, 77, "…", 3141, 3215, 3216, 3232, 3233], "ζ = 1/2": [-89, -86, 11, 32, 32, 32, 38, 43, 49, 56, 56, 63, 67, 75, 77, "…", 3141, 3215, 3216, 3232, 3233]}}, "density_of_states": {"bin_width_cm-1": 200, "percent_of_modes": [23, 9, 2, 10, 2, 14, 6, 18, 0, 0, 0, 0, 0, 0, 0, 12, 4], "percent_imaginary": 2.0}, "mean_frequency_cm-1": null, "zero_point_energy_meV_per_atom": null, "vibrational_entropy_J_per_K_mol_atoms": null, "isochoric_heat_capacity_J_per_K_mol_atoms": null}, "ground_state": {"method": "r²SCAN+rVV10", "program": "our DFT code", "energy_above_hull_meV_per_atom": 223, "magnetic_order": "none"}, "notes_on_the_results": {"notes": ["There are imaginary modes at 6 of the 6 wavevectors that were calculated. The lowest calculated mode is 95i cm⁻¹ at q = (1, 0, 1/2). It has 98% of its kinetic energy on H. H moves furthest. So the crystal would distort at 0 K, unless zero-point motion prevents it. Heat can make such a structure stable, which harmonic phonons can't show.", "The optical frequencies at Γ are without the shift of the longitudinal modes, which takes none above the highest.", "The sums over the modes don't count as values, since they need every mode to be real. With every imaginary mode, which is 2.0% of all, taken as a real one of the same size, the sums over the zone give a mean frequency of 1119 cm⁻¹, a zero-point energy of 208.2 meV per atom, and at 298 K an entropy of 14.8 and a heat capacity of 10.2 J/(K·mol of atoms). The lowest gap in the spectrum runs from 219 to 233 cm⁻¹.", "The remaining notes are on the crystal's structure and ground state.", "Its volume ends 6% smaller than in the measured structure from which it began. The calculation leaves out thermal and zero-point expansion."]}, "run_times": {"this_property": ["Our DFT code, r²SCAN+rVV10 single point, 273 runs: from 9 s (34 atoms, 48 k-points) to 51 s (68 atoms, 24 k-points) on 16 vCPUs, summing to 2.0 h.", "Our DFT code, r²SCAN DFPT permittivity and Born charges with their ground state (34 atoms, 36 k-points, further k-points of its own for the field's response): 38 s on 16 vCPUs (Intel Xeon).", "phonopy, phonon spectrum and thermal properties from given force constants (34 atoms): 18 s on 4 vCPUs (AMD EPYC).", "phonopy, phonon density of states from given force constants (34 atoms): 8 s on 4 vCPUs (AMD EPYC).", "phonopy, phonon dispersion from given force constants (34 atoms): 3 s on 4 vCPUs (AMD EPYC).", "Together these used 33 vCPU-hours."]}}